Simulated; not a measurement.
{"formula": "Rb2ZrF6", "space_group": "P-3m1", "property": "relaxed structure and ground state", "method": {"name": "r²SCAN+D4", "program": "dft", "in_general": "The crystal is relaxed with density functional theory in a plane-wave PAW code, using r²SCAN+D4, with spin. That is r²SCAN, a meta-GGA functional, with the D4 correction for dispersion forces. DFT starts from a learned potential's guess (PET-MAD or PET-OMat) where that lies near the starting structure, and from the starting structure too where the guess goes far. A few collinear magnetic orders are tried wherever a moment survives, and the relaxation keeps the starting symmetry unless such an order lowers it. All this is at 0 K, for perfectly ordered crystals, without zero-point energy, spin–orbit coupling or a Hubbard U. D4 adds an attraction between pairs of atoms, whose strength goes by their elements, their numbers of neighbours and their estimated charges, and a term for triples. For many elements the pairs' strength can change abruptly with the number of neighbours, which put steps of up to 40 meV per atom in the energies of their measured crystals as we scaled the cells. Such steps turned up with Be, Na, Mg, K, Ca, Cr, Mn, Fe, Co, Ni, Rb, Sr, Tc, Ru, Pd, In, Sn, Cs, Ba, Eu, Re, Os, Tl and Pb, though seldom with some of them. Smaller ones, of up to about 7 meV per atom, also turned up with some of the other elements, most often Mo and W."}, "notes": ["The dispersion term of r²SCAN+D4 can change abruptly with an atom's number of neighbours. As we scaled measured crystals' cells, this put steps of up to 11 meV per atom in the energies of some with Rb. We didn't check this crystal or its elements' references for such a step. One could make its cell and energy wrong."], "structure": {"cell": {"a": 6.107, "c": 4.748}, "sites": [["Rb", "2d", "1/3", "2/3", 0.3012], ["Zr", "1a", 0, 0, 0], ["F", "6i", 0.1596, 0.8404, 0.7686]], "relaxed_in": "r²SCAN+D4", "starting_structure": "a measured one from the Crystallography Open Database", "before_relaxation": {"space_group": "P-3m1", "cell": {"a": 6.16, "c": 4.82}, "sites": [["Rb", "2d", "1/3", "2/3", 0.309], ["Zr", "1a", 0, 0, 0], ["F", "6i", 0.167, 0.833, 0.794]]}}, "values": {"volume_Å3_per_atom": 17.04, "density_g_per_cm3": 4.07, "formation_energy_eV_per_atom": -3.696, "band_gap_eV": 7.62, "least_direct_gap_eV": 7.62, "magnetic_order": "none"}, "measured": ["Measured at an unlisted temperature: a = 6.160 Å and c = 4.820 Å (Bode and Teufer, Zeitschrift für anorganische und allgemeine Chemie 283, 18, 1956; COD 1534286). The relaxed volume is 3.2% smaller. In the measured cell, the relaxed fractional coordinates put every atom within 0.15 Å of its measured place."], "notes_on_the_results": {"notes": ["Relaxed Rb₂ZrF₆: space group P-3m1, 9 atoms in the primitive cell, 17.04 Å³ per atom, 4.07 g/cm³", "Neighbours: Rb has 12 F (3 at 2.88, 6 at 3.07 and 3 at 3.13 Å) [RbF₁₂ anticuboctahedron]. Zr has 6 F at 2.01 Å [ZrF₆ octahedron, angles 87 to 93°]. F has 1 Zr at 2.01 Å and 4 Rb (1 at 2.88, 2 at 3.07 and 1 at 3.13 Å). The shortest Rb–Zr distance is 3.80 Å and Rb–Rb 4.00 Å.", "Formation energy: −3.696 eV per atom, from bcc Rb (space group Im-3m), ω-Zr (space group P6/mmm; r²SCAN+D4 puts this form 13 meV per atom lower than hcp Zr) and F₂ molecules.", "Magnetism: no moments survive from a start with parallel spins.", "Band gap (r²SCAN+D4): 7.62 eV, direct, at Γ. The valence bands are as high at a point near k = (0, 0.26, 0.33), to within 0.01 eV. Here k is in the reciprocal axes of the conventional cell."]}, "run_times": {"this_calculation": ["r²SCAN+D4 single point, 2 runs (9 atoms): 7 s (252 k-points) and 12 s (80 k-points, spin-polarised) on 4 vCPUs (Intel Xeon).", "r²SCAN+D4 relaxation (9 atoms, 80 k-points, 4 steps): 11 s on 4 vCPUs (Intel Xeon).", "r²SCAN+D4 single point with band energies, 2 runs (9 atoms, 80 k-points): 3 s (bands at 15 k-points) and 10 s (bands at 69 k-points) on 4 vCPUs.", "Together these used 2.9 vCPU-minutes."]}}